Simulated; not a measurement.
{"film": "amorphous In–Ga–Zn oxide (In:Ga:Zn = 1:1:4)", "defect": "an oxygen vacancy", "method": "Plane-wave PAW DFT in VASP 6.6.1, with the potentials In_d, Ga_d_GW, Zn, O and H, at 450 eV, in a periodic amorphous cell of about 72 metal atoms, made self-consistent at the one k-point (¼, ¼, ¼). Each run begins with a rough one in PBEsol, which in a charged cell gives a BRMIX warning, as it starts from neutral atoms. Every run is a single point at a structure that r²SCAN relaxed in our DFT code, in a cell that a learned potential had quenched. A defect's structure is a minimum from a search about one site. It needn't be the lowest there, nor its charge the stable one. The cell has one defect for about 100 O, and a uniform background cancels any charge. Its O are matched to the perfect film's by the least movement, which also names any vacant site, and a distance from the defect is from the nearest of that site and its H. The O K edge is the absorption of X-rays by one O's 1s electron, in the dipole approximation, as the mean of three polarisations. The cell is made self-consistent, without spin, with a whole 1s electron or half of one taken from that O and from the cell, in the meta-GGA r²SCAN or LAK. With that density held, the empty levels are found at four special k-points. A line's energy is its level, plus the cost in total energy of the whole hole in the same functional, plus one constant for each method, which puts crystalline ZnO's highest peak at 537.6 eV, the median of seven published spectra, which span 1.1 eV. Lines are Gaussians, 1 eV wide at half height, and there are no vibrations or excitations of a second electron. Everything is for 528 to 548 eV. The edge is where the cross-section first reaches 0.25 Mb, the mean energy is weighted by it, and a peak is a maximum that stands out by 3% of the highest. An initial-state shift is the depth of r²SCAN's 1s level with no hole, less the mean in the perfect cell. For that, the levels of the half of the atoms that lie furthest from the defect are aligned with the perfect cell's. The O is the hydroxyl's, or at a vacancy the one within 4 Å whose level the vacancy changes most, up or down. It's compared with the O at the same site of the perfect film. A film's spectrum would be the mean over all its O. The initial-state shifts aren't corrected for the charged defect's periodic images or background. In, Ga and Zn count as bonded to O within 2.65, 2.35 and 2.5 Å, and to H within 2.45, 2.2 and 2.25, and H to O within 1.3.", "film's_making": "The film is modelled by 6 cubic, periodic and stoichiometric cells of 156 atoms, with no surface and no hydrogen of their own. A learned potential cooled each from a melt, at 10 K/ps from 1,900 to 700 K, at no pressure. 2 more of this film's cells were dropped for beginning to crystallise. r²SCAN relaxed the cells to zero pressure, though a cube keeps a shear stress of about 1 GPa, and aged them: it put a vacancy (neutral, and +2) or a proton at each O, or a hydride beside each metal atom, relaxed, undid that and relaxed again, and kept any form that was over 0.04 eV lower with no O–O or metal–metal bond. A wider search can still find lower ones. A sputtered or ALD film isn't made so, and its structure may differ.", "known_errors": "At three sites in r²SCAN with a whole hole, a 3×3×3 mesh in place of the four k-points changed the cross-section by 1% on average, and moved the edge and peaks by at most 0.1 eV, though a faint peak can come or go. No larger cell was tried, and no second code has repeated a spectrum.", "lab_check": "Six measured peaks of crystalline β-Ga₂O₃, In₂O₃ and Mg(OH)₂ were compared with our nearest ones. On the scale that we had fixed beforehand, from the highest peaks of ZnO and MgO, r²SCAN's with a whole hole were 1.0 eV off on average, or 30% of the peaks' spacing, which misses our bar of 15%. That matched different peaks of MgO, so after seeing the spectra we set the scale here on ZnO alone. On it the miss is 0.5 eV (15%) with a whole hole in either functional, which is no fresh test. Half a hole does as well on the oxides, but gives no separate first peak in the hydroxide. The heights weren't checked, and we found no measured spectrum of a film like these or of a defect.", "series": "O K edges: oxygen vacancies in amorphous In–Ga–Zn oxide (In:Ga:Zn = 1:1:4)", "cell": {"name": "cell 1, site 80", "atoms_with_no_defect": "In12 Ga12 Zn48 O84", "side_Å": 12.49, "film's_density_g/cm³": 5.7}, "charge": "+2", "metals_about_the_vacant_site_in_the_perfect_film": "InGaZn", "atoms_within_4_Å_of_the_defect_or_described_below,_by_their_numbers_in_this_cell,_xyz_in_Å": "the vacant site: 0.00 0.00 0.00; O 81: -0.06 -1.10 -1.35; Ga 22: 0.43 -1.83 0.23; In 7: -0.76 0.90 1.77; O 100: -0.32 -1.19 1.80; Zn 48: 0.96 0.48 -2.00; O 109: 1.51 1.57 1.34; O 79: 2.25 -1.59 0.45; O 121: 1.36 2.30 -1.41; O 139: -2.75 0.05 1.51; O 85: -1.35 2.73 0.93; Zn 59: 2.79 -0.11 1.66; Zn 52: -0.32 3.16 -0.75; Ga 13: 2.58 2.45 -0.01; O 142: -0.22 0.47 -3.54; O 134: -1.83 2.61 -1.82; O 136: 2.70 -0.18 -2.49; Zn 35: 2.93 -1.80 -1.38; O 97: 0.47 -3.70 0.30; O 133: -3.26 -1.53 -1.12; In 3: -0.52 -1.67 -3.34; Ga 15: -3.90 -0.22 0.03; Ga 16: -1.68 1.52 -3.26; O 89: 1.95 -0.27 3.48", "about_this_form": ["The film doesn't go back once this defect is undone, so its changes include a lasting rearrangement."], "O": "atom 97", "is": "the most changed O within 4 Å", "neighbours_(and_how_many_O_each_metal_has)": "Ga at 1.87 Å (4 O), Zn at 1.95 Å (4 O), Zn at 2.03 Å (5 O), Zn at 2.20 Å (5 O)", "from_the_defect_Å": 3.74, "in_the_perfect_film": "Zn at 1.92 Å (4 O), Ga at 1.96 Å (5 O), Zn at 1.96 Å (5 O), Zn at 2.24 Å (5 O)", "moved_from_there_Å": 0.26, "initial-state_shift_in_r²SCAN_eV": 0.66, "of_which_the_change_from_the_perfect_film_eV": 0.88, "absorption_in_the_perfect_film": {"cross-section_in_Mb_at_every_0.5_eV_from_528_eV": {"r²SCAN, whole hole": "0.00 0.00 0.00 0.00 0.00 0.01 0.05 0.13 0.27 0.49 0.81 1.08 1.04 0.83 0.76 0.75 0.65 0.54 0.53 0.53 0.58 0.57 0.53 0.51 0.50 0.55 0.62 0.69 0.77 0.86 0.86 0.72 0.54 0.40 0.36 0.35 0.36 0.40 0.43 0.42 0.38", "r²SCAN, half a hole": "0.00 0.00 0.00 0.00 0.02 0.05 0.10 0.18 0.28 0.43 0.73 1.11 1.16 0.93 0.86 0.84 0.73 0.69 0.65 0.66 0.67 0.62 0.58 0.55 0.56 0.61 0.66 0.74 0.89 1.05 1.09 0.94 0.70 0.55 0.47 0.42 0.45 0.50 0.52 0.47 0.42", "LAK, whole hole": "0.00 0.00 0.00 0.00 0.00 0.02 0.06 0.15 0.31 0.56 0.87 1.04 0.92 0.73 0.71 0.72 0.62 0.53 0.52 0.52 0.57 0.55 0.50 0.48 0.48 0.53 0.59 0.66 0.75 0.82 0.82 0.71 0.53 0.40 0.35 0.35 0.36 0.41 0.42 0.42 0.37"}, "peaks_in_eV_(and_Mb)": {"r²SCAN, whole hole": "533.7 (1.11), 538.2 (0.59), 542.7 (0.88), 547.2 (0.43)", "r²SCAN, half a hole": "533.8 (1.20), 542.8 (1.10), 546.9 (0.52)", "LAK, whole hole": "533.5 (1.04), 538.1 (0.57), 542.7 (0.84), 547.1 (0.43)"}, "edge_eV": {"r²SCAN, whole hole": 531.95, "r²SCAN, half a hole": 531.87, "LAK, whole hole": 531.84}, "mean_energy_eV": {"r²SCAN, whole hole": 539.12, "r²SCAN, half a hole": 539.34, "LAK, whole hole": 539.1}}, "absorption_with_the_defect": {"cross-section_in_Mb_at_every_0.5_eV_from_528_eV": {"r²SCAN, whole hole": "0.00 0.00 0.00 0.00 0.00 0.00 0.01 0.04 0.12 0.27 0.49 0.82 1.25 1.49 1.30 0.95 0.74 0.67 0.64 0.64 0.60 0.58 0.56 0.54 0.52 0.53 0.51 0.48 0.47 0.48 0.49 0.52 0.52 0.53 0.54 0.45 0.38 0.39 0.38 0.37 0.36", "r²SCAN, half a hole": "0.00 0.00 0.00 0.00 0.00 0.01 0.03 0.09 0.17 0.28 0.41 0.66 1.09 1.48 1.48 1.15 0.91 0.83 0.82 0.78 0.73 0.74 0.74 0.68 0.65 0.64 0.61 0.58 0.58 0.58 0.59 0.60 0.64 0.70 0.65 0.52 0.48 0.46 0.44 0.44 0.40", "LAK, whole hole": "0.00 0.00 0.00 0.00 0.00 0.00 0.02 0.05 0.14 0.30 0.54 0.90 1.31 1.43 1.16 0.82 0.67 0.62 0.60 0.61 0.59 0.57 0.54 0.51 0.51 0.52 0.50 0.47 0.45 0.46 0.47 0.50 0.50 0.52 0.52 0.44 0.37 0.39 0.38 0.37 0.35"}, "peaks_in_eV_(and_Mb)": {"r²SCAN, whole hole": "534.5 (1.49), 544.8 (0.54)", "r²SCAN, half a hole": "534.7 (1.54), 544.6 (0.70)", "LAK, whole hole": "534.4 (1.44), 544.8 (0.53)"}, "edge_eV": {"r²SCAN, whole hole": 532.44, "r²SCAN, half a hole": 532.38, "LAK, whole hole": 532.36}, "mean_energy_eV": {"r²SCAN, whole hole": 538.87, "r²SCAN, half a hole": 539.13, "LAK, whole hole": 538.83}}, "change_from_the_perfect_film_eV": {"edge": {"r²SCAN, whole hole": 0.48, "r²SCAN, half a hole": 0.51, "LAK, whole hole": 0.52}, "mean energy": {"r²SCAN, whole hole": -0.26, "r²SCAN, half a hole": -0.21, "LAK, whole hole": -0.26}}, "run_times": ["r²SCAN ground state, with core levels and field gradients, in VASP, 2 runs (155 to 156 atoms): 695 to 739 s each on 16 vCPUs (AMD EPYC, Intel Xeon).", "r²SCAN single point with a core hole, and its absorption at that density, in VASP, 2 runs (155 to 156 atoms): 1,628 to 1,871 s each on 16 vCPUs (AMD EPYC).", "r²SCAN single point with half a core hole, and its absorption at that density, in VASP, 2 runs (155 to 156 atoms): 1,301 to 1,580 s each on 16 vCPUs (AMD EPYC).", "LAK single point with a core hole, and its absorption at that density, in VASP, 2 runs (155 to 156 atoms): 1,611 to 1,846 s each on 16 vCPUs (AMD EPYC, Intel Xeon).", "LAK ground state, with core levels and field gradients, in VASP, 2 runs (155 to 156 atoms): 616 to 659 s each on 16 vCPUs (Intel Xeon)."]}